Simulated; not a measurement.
{"material": "amorphous Si₈₅C₁₅ at 2.364 g/cm³", "nominal_atomic_percent": {"C": 15.0, "Si": 85.0}, "how_its_cells_were_made": "Learned potentials (NEPs) cooled 6 melts of about 100 atoms (starting temperature 2800 to 3100 K) at 6.3 to 98 K/ps, at the stated density. Of several coolings of each, the amorphous one of lowest energy was annealed by the learned potential PET-MAD. The amorphous ones were 6 from the NEP fitted to PBEsol. VASP, in r²SCAN+rVV10 without spin, then relaxed each glass's atoms at 0 K. Springs hindered gas molecules from forming while it was hot. The density is an input. So fast a quench leaves far more dangling bonds than a real film has, and the composition may really crystallise or unmix.", "cell": "Number 6 of 6. One cell's values scatter about the glass's.", "atoms_in_the_cell": {"C": 15, "Si": 85}, "structure": {"method": "A learned potential's quench, last relaxed in r²SCAN+rVV10 by our DFT code.", "cubic_cell_side_angstrom": 12.172, "positions_angstrom": {"C": [[0.74, 2.16, 4.37], [7.03, 3.61, 6.76], [0.13, 5.1, 5.1], [10.93, 11.96, 4.55], [8.19, 0.5, 6.25], [8.67, 1.34, 3.4], [6.01, 1.64, 4.55], [9.51, 5.83, 6.24], [7.85, 4.28, 3.95], [5.79, 0.84, 7.86], [11.38, 0.9, 1.81], [6.44, 2.79, 1.68], [9.24, 2.0, 0.48], [10.6, 3.7, 2.83], [10.04, 2.84, 5.65]], "Si": [[11.71, 4.01, 1.32], [9.93, 10.95, 11.59], [2.97, 9.86, 9.45], [9.5, 1.09, 5.02], [11.05, 6.54, 5.32], [1.48, 3.31, 9.81], [8.34, 6.05, 9.05], [11.16, 8.31, 10.19], [1.3, 4.8, 6.68], [11.47, 3.47, 4.53], [12.05, 8.0, 6.96], [7.01, 0.73, 9.31], [1.42, 5.31, 1.62], [6.25, 7.73, 4.42], [7.72, 3.12, 0.24], [11.22, 2.0, 0.25], [3.84, 7.63, 2.15], [0.17, 6.08, 8.24], [11.51, 11.6, 9.93], [10.51, 11.13, 7.94], [3.46, 2.3, 0.01], [0.29, 1.44, 10.58], [3.72, 5.62, 7.03], [6.6, 2.8, 10.31], [7.84, 7.05, 11.11], [5.46, 6.95, 10.84], [9.54, 8.66, 11.83], [4.26, 8.92, 11.15], [5.31, 1.36, 1.0], [11.14, 8.31, 3.54], [1.27, 9.73, 6.18], [9.0, 0.68, 7.97], [6.25, 5.32, 4.04], [8.04, 8.9, 5.4], [10.98, 7.62, 1.22], [1.25, 9.13, 3.93], [2.59, 8.69, 0.54], [7.22, 2.52, 3.4], [10.63, 5.55, 0.05], [10.15, 10.55, 3.45], [0.94, 7.13, 0.26], [8.61, 4.19, 5.68], [2.12, 0.49, 11.67], [5.41, 6.37, 0.92], [6.28, 12.05, 11.5], [1.31, 10.71, 0.55], [6.86, 4.33, 8.55], [4.39, 11.63, 2.28], [8.45, 0.25, 0.36], [1.1, 1.26, 6.05], [4.12, 3.24, 10.1], [7.12, 11.05, 5.8], [11.91, 11.55, 6.13], [10.21, 8.8, 8.1], [8.16, 11.82, 2.66], [5.36, 4.3, 5.94], [4.26, 7.69, 5.94], [1.94, 11.17, 2.84], [5.05, 11.49, 6.88], [2.37, 3.08, 3.84], [10.19, 5.14, 7.95], [9.15, 4.9, 2.75], [11.2, 11.24, 1.35], [3.72, 11.97, 10.16], [8.38, 5.33, 0.47], [8.61, 7.36, 7.08], [2.77, 7.36, 4.17], [3.5, 9.64, 7.15], [6.11, 11.97, 3.86], [0.14, 0.64, 3.41], [5.46, 10.17, 0.65], [4.13, 1.42, 8.53], [1.59, 5.35, 3.95], [5.33, 4.35, 2.04], [6.74, 1.72, 6.38], [0.79, 9.87, 10.44], [4.76, 5.32, 9.17], [6.11, 8.34, 2.08], [0.68, 2.79, 7.7], [12.13, 6.2, 10.54], [3.08, 3.76, 1.71], [9.89, 2.0, 2.26], [4.34, 2.43, 4.99], [3.34, 0.9, 6.38], [10.44, 2.76, 7.53]]}}, "density": {"method": "It's an input.", "g_per_cm3": 2.36}, "pressure": {"method": "The static pressure at that density, in r²SCAN+rVV10 by our DFT code.", "known_error": "It was within 1.5 GPa of VASP's in 19 films. It depends on the quench, and isn't a prediction of a deposited film's stress.", "gpa": -1.4}, "thermal_conductivity": {"method": "Calculated by the harmonic theory of Allen and Feldman, in r²SCAN+rVV10 without spin, by our plane-wave PAW DFT code. That relaxed the cell's atoms again at its volume, to 0.003 eV/Å, and found its force constants by perturbation theory, at 500 eV and the k-point (¼, ¼, ¼). They were interpolated to 4×4×4 wavevectors. The long-ranged forces of the Born charges are left out in this cell, where the filled and empty levels at that k-point, which may be a defect's, lie within 0.5 eV, and the levels there are smeared by 0.05 eV. A mode's diffusivity sums its couplings to the others by the heat flux, and we gave that sum's delta function a Gaussian's standard deviation of 1.2 meV, which is four spacings of the lower half of the modes. The modes have Bose–Einstein statistics, and the structure is frozen at every temperature. Anharmonicity, the long free paths of sound waves, any electrons' heat and a film's interfaces are left out.", "known_error": "It failed its check, and can read far too low. For 17 films of silicon nitride, silicon and carbon at room temperature, it gave a median 0.7 of the measured value, and 0.4 to 1.0 for eight in ten. It told them apart no better than one constant does. Hydrogenated silicon came out at a third of the measured value, and a bulk diamond-like carbon at under a tenth. Three carbon films read 0.8 to 1.5 at room temperature, and 0.4 to 0.9 at 100 K.", "cautions": ["Some of these results are doubtful; see the notes after them."], "at_300_k_w_per_m_k": 0.644, "along_x_y_and_z_at_300_k_w_per_m_k": [0.657, 0.627, 0.648], "by_temperature_w_per_m_k": {"100 K": 0.356, "150 K": 0.487, "200 K": 0.566, "250 K": 0.614, "300 K": 0.644, "400 K": 0.677, "500 K": 0.694, "600 K": 0.704}, "notes_on_the_results": {"cautions": ["In this cell, halving or doubling the Gaussian changes the value at 100 K by 13%."]}}, "run_times": ["r²SCAN+rVV10 relaxation, perturbation theory and Allen–Feldman sums in our DFT code (100 atoms): 734 s on 16 vCPUs (AMD EPYC)."]}